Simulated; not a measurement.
{"formula": "Sr2FeScO5", "space_group": "Cmc2_1", "property": "lattice thermal conductivity", "of": {"temperature_K": 300}, "method": {"name": "the phonons' Boltzmann equation with three-phonon, four-phonon and isotope scattering but none by spins, and wave-like tunnelling between branches, on forces from r²SCAN+U", "program": "The DFT code, phono3py 4.13 and FourPhonon 1.3, with our own scripts for the force constants", "known_error": "In our test of r²SCAN near 300 K on 44 crystals that are bonded in three dimensions, it lay typically 13% above single crystals' measured values and 50% above polycrystals', and one in ten was off by a factor of 2. None of those was a metal or a magnet, or held hydrogen."}, "notes": ["The crystal is taken as perfectly ordered, and any mixing of its elements on one kind of site, as in a solid solution, would usually lower the conductivity, and greatly if their masses differ widely.", "The conductivity is a mean over directions, for the perfect lattice as it is at 0 K, whether or not that survives to this temperature.", "The force constants were fitted to the forces in 40 randomly displaced supercells, with Born charges found by perturbation theory with PBEsol+U, on the crystal as relaxed in that, with a U of 3.5 eV on Fe.", "The strongest bonds set the cubic forces' share, which says little of a loosely held atom.", "The carriers' medians are weighted by the heat that each mode carries, and that of the free path needn't be the product of the other two. These medians follow whichever modes still carry the heat, so more scattering can raise them.", "The carriers' speed along a direction is only its part that way, and the figures that name no direction are of the mean.", "Branches are counted from the lowest at each wavevector.", "The phonons' mesh has 390 wavevectors, and a listed mode's share of the heat is that of all its equivalent wavevectors together. The modes nearest Γ also stand for the longer waves that the mesh misses, so their shares, and those of the lowest frequencies, depend on the mesh.", "Tunnelling between branches is in the conductivity, and is left out of the shares of the heat and of the medians.", "An element's sites are numbered in the order in which the structure lists them.", "The heat capacity and the diffusivity too are the vibrations' alone.", "Wavevectors q are in the reciprocal axes of the conventional cell.", "The remaining notes are on the crystal's structure and ground state.", "In our tests on oxides, the gap in r²SCAN with a U missed measured ones by 0.5 eV on average, and was about as often too wide as too narrow.", "r²SCAN+U can choose the wrong magnetic order, or give one to a crystal that really has none."], "caution": "The crystal's structure or ground state is in some doubt; see the notes after the results.", "values": {"conductivity_W_per_m_K": 4.2, "conductivity_by_axis_W_per_m_K": {"a": 6.3, "b": 3.0, "c": 3.4}, "isotopically_pure_conductivity_W_per_m_K": 4.2, "conductivity_in_100_nm_grains_W_per_m_K": 3.2, "conductivity_by_axis_within_one_100_nm_grain_W_per_m_K": {"a": 5.1, "b": 2.2, "c": 2.3}, "frequency_below_which_heat_is_carried_in_100_nm_grains_cm-1": {"50%": 88, "90%": 276}, "percent_of_heat_by_the_lowest_three_branches_in_100_nm_grains": 45, "lattice_thermal_diffusivity_mm2_per_s": 1.7, "isochoric_heat_capacity_MJ_per_m3_K": 2.53, "heat_carriers": {"median_free_path_nm": 21, "median_speed_km_per_s": 2.9, "median_lifetime_ps": 6.9, "percent_of_heat_capacity_that_carries_half_the_heat": 0.92}, "heat_carriers_along_the_best_direction": {"median_speed_km_per_s": 2.1, "median_lifetime_ps": 3.9, "percent_of_heat_capacity_that_carries_half_the_heat": 1.8}, "heat_carriers_along_the_worst_direction": {"median_speed_km_per_s": 2.4, "median_lifetime_ps": 8.5, "percent_of_heat_capacity_that_carries_half_the_heat": 0.19}, "frequency_below_which_heat_is_carried_cm-1": {"50%": 66, "90%": 222}, "percent_of_heat_by_frequency_cm-1": {"0 to 50": 33, "50 to 100": 32, "100 to 150": 15, "150 to 200": 8, "200 to 250": 4, "250 to 300": 2, "300 to 350": 2, "over 350": 4}, "percent_of_heat_by_branch": {"1": 19, "2": 24, "3": 14, "4": 5, "5": 5, "6": 2, "7 to 54": 30}, "modes_that_carry_the_most_heat": [{"branch": 2, "at": "q = (0, 0, 1/5)", "equivalent_wavevectors": 2, "frequency_cm-1": 22, "speed_km_per_s": 3.5, "lifetime_ps": 67, "percent_of_heat": 2.8}, {"branch": 3, "at": "q = (1/13, 0, 0)", "equivalent_wavevectors": 2, "frequency_cm-1": 55, "speed_km_per_s": 6.6, "lifetime_ps": 13, "percent_of_heat": 2.7}, {"branch": 1, "at": "q = (1/13, 0, 1/5)", "equivalent_wavevectors": 4, "frequency_cm-1": 35, "speed_km_per_s": 3.4, "lifetime_ps": 31, "percent_of_heat": 2.6}, {"branch": 2, "at": "q = (1/13, 0, 0)", "equivalent_wavevectors": 2, "frequency_cm-1": 30, "speed_km_per_s": 3.8, "lifetime_ps": 37, "percent_of_heat": 2.5}, {"branch": 2, "at": "q = (0, 1/3, 0)", "equivalent_wavevectors": 2, "frequency_cm-1": 30, "speed_km_per_s": 3.7, "lifetime_ps": 39, "percent_of_heat": 2.5}, {"branch": 3, "at": "q = (0, 0, 1/5)", "equivalent_wavevectors": 2, "frequency_cm-1": 36, "speed_km_per_s": 5.6, "lifetime_ps": 24, "percent_of_heat": 2.5}, {"branch": 2, "at": "q = (1/13, 0, 1/5)", "equivalent_wavevectors": 4, "frequency_cm-1": 37, "speed_km_per_s": 3.6, "lifetime_ps": 26, "percent_of_heat": 2.4}, {"branch": 3, "at": "q = (1/13, 0, 1/5)", "equivalent_wavevectors": 4, "frequency_cm-1": 63, "speed_km_per_s": 5.9, "lifetime_ps": 9.0, "percent_of_heat": 2.3}], "heat_capacity_weighted_anharmonic_linewidth_percent_of_frequency": 2.4, "cubic_forces_at_classical_thermal_displacements_percent_of_harmonic": 16, "four_phonon_percent_of_heat_carrying_phonons_scattering": 6, "tunnelling_percent_of_conductivity": 9}, "structure": {"cell": {"a": 3.279, "b": 13.932, "c": 10.551}, "sites": [["Sr", "4a", 0, 0.1182, 0], ["Sr", "4a", 0, 0.135, 0.4235], ["Fe", "4a", 0, 0.4924, 0.2361], ["Sc", "4a", 0, 0.2176, 0.7027], ["O", "4a", 0, 0.0567, 0.6726], ["O", "4a", 0, 0.2853, 0.0714], ["O", "4a", 0, 0.2986, 0.3311], ["O", "4a", 0, 0.3712, 0.7008], ["O", "4a", 0, 0.4991, 0.9124]], "relaxed_in": "r²SCAN+U (U = 2.5 eV on Fe)", "starting_structure": "a calculated one from the Alexandria database"}, "ground_state": {"method": "r²SCAN+U", "program": "dft", "energy_above_hull_meV_per_atom": 49, "magnetic_order": "antiferromagnetic"}, "notes_on_the_results": {"notes": ["The forces are those of the antiferromagnetic state that was calculated, at 0 K. Its spins then have less symmetry than the crystal, so the fit averages the force constants over their domains, and misses the harmonic forces by 0.3%. Heat that the spins carry is left out, and so is their scattering of phonons. That scattering would lower the lattice's part, above all where the spins are disordered. In our test at 300 K, MnF₂, MnO and MnTe, and NiO and Fe₂O₃ with a U, came out at 0.7 to 1.4 times their measured conductivities, but Cr₂O₃ at 3.4 times.", "The conductivity would be 7% higher without four-phonon scattering, and 2% lower in the relaxation-time approximation.", "Our own correction for the longest sound waves, which phono3py's mesh samples poorly, gives 13% of the conductivity.", "The grains' walls are taken to scatter every phonon. The conductivity in grains includes 0.40 W/(m K) of tunnelling, which was calculated again with the walls' scattering added to the modes' widths. The values by axis within one grain include tunnelling.", "Tunnelling isn't calculated again for the mean values without four-phonon scattering and with one isotope of each element, but is held at 0.40 W/(m K).", "By the fitted force constants, the lowest optical mode at Γ is 74 cm⁻¹, with 74% of its kinetic energy on Sr (43% on Sr2 and 31% on Sr1) and 13% on O; and the lowest mode of the waves that double the cell, at q = (0, 0, 1/2), is 51 cm⁻¹, moving the atoms mostly along a, with 55% of its kinetic energy on Sr (28% on Sr1 and 27% on Sr2), 19% on O, 13% on Fe and 13% on Sc. A mode can be low because its atoms are heavy, so these shares needn't show which atom is held most loosely.", "A separate calculation of its harmonic spectrum, by frozen waves, found no imaginary mode at its own wavevectors.", "The remaining notes are on the crystal's structure and ground state.", "The crystal's relaxation moved far from the starting structure."]}, "run_times": {"this_property": ["Drawing of randomly displaced supercells: 3 s on 4 vCPUs (AMD EPYC).", "r²SCAN+U single point, 44 runs (spin-polarised): from 21 s (108 atoms, 2 k-points) to 3.3 min (180 atoms, 6 k-points) on 16 vCPUs, summing to 35 min.", "PBEsol+U single point (36 atoms, 24 k-points, spin-polarised): 42 s on 4 vCPUs (AMD EPYC).", "PBEsol+U single point (36 atoms, 90 k-points, spin-polarised): 35 s on 16 vCPUs (AMD EPYC).", "PBEsol+U relaxation (36 atoms, 24 k-points, spin-polarised, 6 steps): 28 s on 16 vCPUs (AMD EPYC).", "PBEsol+U single point with band energies, 2 runs (36 atoms, 90 k-points, spin-polarised): 25 s (bands at 5 k-points) and 76 s (bands at 78 k-points) on 16 vCPUs (AMD EPYC).", "PBEsol+U DFPT permittivity and Born charges with their ground state (36 atoms, 32 k-points, further k-points of its own for the field's response, spin-polarised): 86 s on 16 vCPUs (AMD EPYC).", "phono3py and FourPhonon, phonon Boltzmann transport with three-phonon scattering and randomly sampled four-phonon processes, after a fit of force constants to given forces (18 atoms, 390 three-phonon q-points): 4.9 min on 16 vCPUs (AMD EPYC).", "Together these used 12 vCPU-hours."]}}